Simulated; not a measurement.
{"formula": "GeTa(PO4)3", "space_group": "R3c", "property": "refractive index and optical absorption", "method": {"name": "r²SCAN by independent particles, moved to HSE06's gap, without excitons, local fields, phonons or spin–orbit coupling", "program": "dft", "known_error": "In our tests on 54 crystals with direct gaps over 1.2 eV, it missed the refractive index measured below the gap by 3% on average, while Abbe numbers were about a quarter too high, and absorption near the edge was often only half the measured."}, "notes": ["The onsets share the error of HSE06's gap. In our tests on 35 oxides of early transition metals to which it gave over 4 eV, HSE06's gap was always wider than the measured one, mostly an edge of absorption, by 1.0 eV on average.", "The remaining notes are on the crystal's structure and ground state.", "In a wide-gap oxide of Ti, V, Nb, Ta, Mo or W, the gap in r²SCAN is typically 0 to 15% below the measured edge of absorption, by our tests.", "With spin–orbit coupling a gap in r²SCAN is usually too narrow, so it needn't be nearer the real one than the gap without."], "caution": "Some of these results are doubtful; see the notes after them.", "values": {"refractive_index_at_long_wavelengths": 1.68, "electronic_permittivity": 2.83, "refractive_index_at_589_nm": 1.71, "refractive_index_at_589_nm_by_polarisation": {"across c": 1.71, "along c": 1.69}, "birefringence_at_long_wavelengths": 0.014, "birefringence_at_589_nm": 0.016, "abbe_number": 44, "onset_of_direct_absorption_at_1_per_μm_eV": 5.74, "onset_above_band_gap_eV": 0.14, "onset_of_direct_absorption_at_10_per_μm_eV": 6.02, "direct_absorption_at_589_nm_per_μm": 0, "efficiency_of_an_ideal_solar_cell_0.5_μm_thick_by_direct_absorption_percent": 0.0}, "structure": {"cell": {"a": 8.468, "c": 21.716}, "sites": [["Ge", "6a", 0, 0, -0.0006], ["Ta", "6a", 0, 0, 0.2163], ["P", "18b", 0.0222, 0.2925, 0.104], ["O", "18b", 0.0166, 0.2038, 0.7625], ["O", "18b", 0.0516, 0.2049, 0.0472], ["O", "18b", 0.1608, 0.4727, 0.8279], ["O", "18b", 0.1923, 0.4747, 0.1133]], "relaxed_in": "r²SCAN", "starting_structure": "a calculated one from the Materials Project"}, "ground_state": {"method": "r²SCAN", "program": "dft", "energy_above_hull_meV_per_atom": 0, "magnetic_order": "none"}, "notes_on_the_results": {"notes": ["Every transition is moved up by 1.18 eV, which makes the least direct gap 5.61 eV, as in HSE06. That is also its band gap.", "The transition across r²SCAN's least direct gap, at Γ, is forbidden or nearly so: its Kane energy 2|p|²/m is under 0.01 eV. The first transition at that point whose mean Kane energy is 1 eV or more lies 0.66 eV higher.", "Up to 13 eV, the mean ε₂, smoothed, has peaks of 3.5 at 6.7 eV and 1.8 at 7.7 eV.", "Spin–orbit coupling, which is left out, narrows the least direct gap by 0.10 eV, and may move the onsets by as much."]}, "run_times": {"this_property": ["HSE06 single point with band energies (34 atoms, 16 k-points, bands at 2 k-points): 48 s on 16 vCPUs (AMD EPYC).", "r²SCAN single point with independent-particle optics, 2 runs (34 atoms, 50 k-points): 45 s (1 k-point for the optics, 68 empty bands) and 15 min (108 empty bands) on 4 vCPUs (AMD EPYC).", "Together these used 75 vCPU-minutes."]}}